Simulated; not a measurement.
{"material": "A free film of monoclinic (P2₁/c) ZrO2 with (-111) faces, 6 layers of cations thick, at its crystal's own lattice, bare, doped with 1 × (1 La for Zr and 1 interstitial H) in the cell", "series": ["A free film of a compound in the phase monoclinic (P2₁/c) with (-111) faces, 6 layers of cations thick, at its crystal's own lattice, bare, doped with 1 × (1 La for the host's cation and 1 interstitial H) in the cell. What changes is the compound.", "A free film of monoclinic (P2₁/c) ZrO2 with (-111) faces, 6 layers of cations thick, at its crystal's own lattice, bare, doped with 1 × (a dopant's neutral group) in the cell. What changes is the dopant.", "A free film of monoclinic (P2₁/c) ZrO2 with (-111) faces, 6 layers of cations thick, at its crystal's own lattice, with both faces ended alike, doped with 1 × (1 La for Zr and 1 interstitial H) in the cell. What changes is the ending.", "A free film of ZrO2, 6 layers of cations thick, with 4 in each, at its crystal's own lattice, doped with 1 × (1 La for Zr and 1 interstitial H) in the cell. What changes is the phase and its face."], "method": "Plane-wave PAW DFT in VASP 6.6.1, with static nuclei and a 600 eV cutoff, on a neutral periodic film of Zr23LaO48H with 14 Å of vacuum and a dipole correction. It was cut from the crystal's r²SCAN+rVV10 structure (indexed on a cell of 5.130, 5.234 and 5.291 Å at 90.0°, 99.1° and 90.0°), with a face of 6.760 × 7.328 Å at 63.6°. Energies are on a 1×2 k-mesh that is shifted off Γ. Levels are on a 2×2 one with Γ, which can miss a band's edge, and so are HSE06's energies, as differences from r²SCAN+rVV10's. One-shot HSE06 is HSE06's energy and levels on r²SCAN+rVV10's orbitals, without self-consistency. There is no vibrational energy, substrate or electrode. The cell has 24 cation sites, 4 in each layer, so the dopants aren't dilute. At each depth the learned potential PET-MAD, with an electrostatic term of ours, searched their sites and surroundings, from the undoped film's r²SCAN+rVV10 structure. The dopants stay in the named layers of cations, or for an anion beside them, and anything that only balances their charge may lie about a layer further. The middle is only 2 layers under a face's, so it isn't the bulk. It is both central layers, which dopants may share, so the sign of the vacuum's step there can depend on which the search took. r²SCAN+rVV10 relaxed the lowest few, with every atom free and steps from PET-MAD, and the other functionals' values are single points on the lowest that keeps the phase, or failing that the lowest. For the solution energy the undoped film takes up 1 cation of hexagonal La2O3 and 0.5 H2O and gives off 1 cation of monoclinic ZrO2, with molecules as free ones at 0 K. By our own mark, a doped film keeps its phase if the bonds of the half of its cations that lie furthest from the dopants are, as vectors, within 0.16 Å of the undoped film's on average.", "known_errors": ["r²SCAN+rVV10's segregation energies, against 4 estimated from annealed surfaces (Y in ZrO2 and Al2O3, Ca in MgO and Mg in Al2O3): 143% off on average (our mark is 50%), and 3 are too large in size; 4 of 4 have the right sign. This missed our marks. Their trends across dopants, and the solution energies, are unchecked.", "The crystals' ionisation energies in HSE06, one-shot or self-consistent, against 9 from photoemission on oxides and GaN: 7% off on average (our mark is 10%), and 3 are too large in size; the changes between them are 71% off (mark 50%), and 24 of 27 go the right way. This missed our marks.", "A search with twice the effort, from another seed, found a lower form, by over 0.05 eV a cell, in 3 of 35 of the dopants' depths that keep their phase. The largest gain was 1.05 eV a cell, or 70% of their mean solution energy.", "In PBEsol, Quantum ESPRESSO's energies for each area differ from VASP's by 1.1% on average, in 82 of our bare films.", "On average over the 319 of our bare ZrO2 films that had both, one-shot HSE06 differs from self-consistent HSE06 by 0.2% in the energy for each area, +0.05 eV (+0.6%) in the ionisation energy and +0.12 eV (+2.4%) in the gap.", "A dopant's own empty level may be further off. One-shot gaps are wider than self-consistent ones by 10% in TiO2, 32% in CeO2, and within 5% of them in our other compounds that had both.", "A doped film often has several nearly tied forms, and which is lowest can change the vacuum's step by 1 eV, or as much as its whole size."], "thickness_at_the_crystal's_density_nm": 1.9, "segregation_energy_eV_per_La": {"about": "The film's energy with the dopants there, over that with them in its middle.", "in the top layer": {"r²SCAN+rVV10": -2.509, "r²SCAN": -2.532, "PBEsol": -2.339, "LDA": -2.389, "one-shot HSE06": -2.663, "methods_agree_on_the_sign": "yes"}, "in the second layer": {"r²SCAN+rVV10": -0.074, "r²SCAN": -0.085, "PBEsol": -0.08, "LDA": -0.071, "one-shot HSE06": -0.104, "methods_agree_on_the_sign": "yes"}}, "about_the_edges": "Against the vacuum beside each face. The film's own edges are its last filled and first empty levels, wherever in the film they lie.", "the_undoped_film's_own_edges_eV": {"r²SCAN+rVV10": {"top": {"ionisation_energy": 6.85, "electron_affinity": 2.96}, "bottom": {"ionisation_energy": 6.85, "electron_affinity": 2.95}, "gap": 3.89}, "one-shot HSE06": {"top": {"ionisation_energy": 7.6, "electron_affinity": 2.52}, "bottom": {"ionisation_energy": 7.59, "electron_affinity": 2.52}, "gap": 5.08}}, "about_the_sites": "Coordinations are Hoppe's effective ones, with their weighted bond lengths, and charges are Bader's.", "with_the_dopants": {"in the top layer": {"search": "PET-MAD relaxed 621 starts, of which 0 left the phase, and r²SCAN+rVV10 relaxed 3. Of PET-MAD's starts, 1 came from the forms that like dopants or hosts take. The others ended +0.01 and +0.14 eV from this one.", "r²SCAN+rVV10_change_in_the_bonds_far_from_them_A": 0.01, "that_change_in_each_layer_from_the_top_A": [0.29, 0.08, 0.02, 0.01, 0.0, 0.0], "solution_energy_eV_per_La": {"r²SCAN+rVV10": -1.8, "r²SCAN": -1.715, "PBEsol": -1.667, "LDA": -1.959, "one-shot HSE06": -1.736, "methods_agree_on_the_sign": "yes"}, "change_from_the_undoped_film_in_the_top's_vacuum_over_the_bottom's_eV": {"r²SCAN+rVV10": -1.18, "r²SCAN": -1.18, "PBEsol": -1.15, "LDA": -1.17}, "the_film's_own_edges_eV": {"r²SCAN+rVV10": {"top": {"ionisation_energy": 5.67, "electron_affinity": 1.79}, "bottom": {"ionisation_energy": 6.85, "electron_affinity": 2.97}, "gap": 3.88}, "one-shot HSE06": {"top": {"ionisation_energy": 6.42, "electron_affinity": 1.35}, "bottom": {"ionisation_energy": 7.6, "electron_affinity": 2.53}, "gap": 5.07}}, "r²SCAN+rVV10_sites": [{"what": "La", "depth_under_the_top_layer_A": -0.35, "coordination": 5.9, "bond_A": 2.391, "bader_charge_e": 2.16}, {"what": "H", "depth_under_the_top_layer_A": -1.98, "distances_to_those_before_A": [3.42]}]}, "in the second layer": {"search": "PET-MAD relaxed 628 starts, of which 0 left the phase, and r²SCAN+rVV10 relaxed 3. Of PET-MAD's starts, 2 came from the forms that like dopants or hosts take. The others ended +0.02 and +0.08 eV from this one.", "r²SCAN+rVV10_change_in_the_bonds_far_from_them_A": 0.02, "that_change_in_each_layer_from_the_top_A": [0.11, 0.25, 0.13, 0.03, 0.01, 0.01], "solution_energy_eV_per_La": {"r²SCAN+rVV10": 0.635, "r²SCAN": 0.732, "PBEsol": 0.592, "LDA": 0.359, "one-shot HSE06": 0.823, "methods_agree_on_the_sign": "yes"}, "change_from_the_undoped_film_in_the_top's_vacuum_over_the_bottom's_eV": {"r²SCAN+rVV10": 0.61, "r²SCAN": 0.61, "PBEsol": 0.57, "LDA": 0.57}, "the_film's_own_edges_eV": {"r²SCAN+rVV10": {"top": {"ionisation_energy": 7.07, "electron_affinity": 3.55}, "bottom": {"ionisation_energy": 6.46, "electron_affinity": 2.94}, "gap": 3.52}, "one-shot HSE06": {"top": {"ionisation_energy": 7.82, "electron_affinity": 3.11}, "bottom": {"ionisation_energy": 7.2, "electron_affinity": 2.5}, "gap": 4.7}}, "r²SCAN+rVV10_sites": [{"what": "La", "depth_under_the_top_layer_A": 3.36, "coordination": 6.7, "bond_A": 2.372, "bader_charge_e": 2.14}, {"what": "H", "depth_under_the_top_layer_A": 5.09, "distances_to_those_before_A": [3.84]}]}, "in the middle": {"search": "PET-MAD relaxed 660 starts, of which 1 left the phase, and r²SCAN+rVV10 relaxed 5. Of PET-MAD's starts, 5 came from the forms that like dopants or hosts take. The others ended +0.05, +0.06, +0.10 and +0.11 eV from this one.", "r²SCAN+rVV10_change_in_the_bonds_far_from_them_A": 0.04, "that_change_in_each_layer_from_the_top_A": [0.04, 0.07, 0.25, 0.14, 0.03, 0.02], "solution_energy_eV_per_La": {"r²SCAN+rVV10": 0.709, "r²SCAN": 0.817, "PBEsol": 0.672, "LDA": 0.43, "one-shot HSE06": 0.927, "methods_agree_on_the_sign": "yes"}, "change_from_the_undoped_film_in_the_top's_vacuum_over_the_bottom's_eV": {"r²SCAN+rVV10": 0.58, "r²SCAN": 0.58, "PBEsol": 0.54, "LDA": 0.54}, "the_film's_own_edges_eV": {"r²SCAN+rVV10": {"top": {"ionisation_energy": 6.83, "electron_affinity": 3.48}, "bottom": {"ionisation_energy": 6.25, "electron_affinity": 2.89}, "gap": 3.35}, "one-shot HSE06": {"top": {"ionisation_energy": 7.58, "electron_affinity": 3.03}, "bottom": {"ionisation_energy": 7.0, "electron_affinity": 2.45}, "gap": 4.55}}, "r²SCAN+rVV10_sites": [{"what": "La", "depth_under_the_top_layer_A": 6.53, "coordination": 6.7, "bond_A": 2.37, "bader_charge_e": 2.14}, {"what": "H", "depth_under_the_top_layer_A": 8.25, "distances_to_those_before_A": [3.89]}]}}, "r²SCAN+rVV10_structure_with_the_dopants_in_the_top_layer": {"cell_A": [[6.76, 0.0, 0.0], [3.255, 6.566, 0.0], [0.0, 0.0, 33.1]], "fractional_positions": {"H": "0.5634 0.7592 0.7888", "O": "0.4707 0.8574 0.7694; 0.3226 0.5280 0.7559; 0.8675 0.9542 0.7551; 0.8433 0.5522 0.7406; 0.1098 0.1507 0.7368; 0.4886 0.1686 0.7072; 0.0489 0.7061 0.6967; 0.4328 0.7850 0.6922; 0.7858 0.2459 0.6692; 0.1449 0.3600 0.6584; 0.7037 0.8766 0.6524; 0.3879 0.5243 0.6350; 0.1154 0.9036 0.6269; 0.7951 0.5513 0.6106; 0.3546 0.0733 0.6061; 0.7181 0.1858 0.5940; 0.0912 0.6071 0.5721; 0.4509 0.7257 0.5618; 0.0103 0.2483 0.5560; 0.6928 0.8960 0.5416; 0.4164 0.2719 0.5297; 0.0990 0.9192 0.5152; 0.6589 0.4411 0.5092; 0.0156 0.5643 0.4975; 0.3985 0.9700 0.4776; 0.7558 0.0925 0.4659; 0.3160 0.6155 0.4599; 0.9976 0.2633 0.4460; 0.7207 0.6378 0.4331; 0.4038 0.2860 0.4197; 0.9630 0.8082 0.4135; 0.3200 0.9332 0.4021; 0.7010 0.3379 0.3814; 0.0631 0.4573 0.3703; 0.6192 0.9841 0.3643; 0.3052 0.6286 0.3511; 0.0259 0.0065 0.3377; 0.7126 0.6539 0.3239; 0.2675 0.1775 0.3173; 0.6258 0.2897 0.3055; 0.0172 0.7008 0.2866; 0.3679 0.8318 0.2760; 0.9225 0.3559 0.2700; 0.5995 0.0002 0.2465; 0.3310 0.3623 0.2381; 0.0321 0.0299 0.2273; 0.5660 0.5412 0.2244; 0.9439 0.6736 0.2112", "La": "0.7135 0.3066 0.7398", "Zr": "0.2003 0.8381 0.7369; 0.1654 0.3947 0.7219; 0.7010 0.8434 0.7179; 0.5158 0.2155 0.6425; 0.0328 0.6658 0.6325; 0.4688 0.7648 0.6293; 0.9896 0.2143 0.6217; 0.8119 0.5855 0.5455; 0.3371 0.0332 0.5384; 0.7732 0.1337 0.5329; 0.2979 0.5824 0.5248; 0.1178 0.9525 0.4499; 0.6424 0.3994 0.4422; 0.0768 0.5016 0.4373; 0.6008 0.9485 0.4295; 0.4215 0.3192 0.3549; 0.9465 0.7683 0.3468; 0.3866 0.8632 0.3408; 0.9046 0.3193 0.3338; 0.2453 0.1353 0.2545; 0.7353 0.6854 0.2543; 0.6864 0.2431 0.2459; 0.1995 0.6865 0.2379"}}, "run_times": ["a crystal's r²SCAN+rVV10 relaxation in VASP, with steps from PET-MAD (12 atoms): 274 s on 16 vCPUs (AMD EPYC).", "a search of the faces with the learned potential PET-MAD, 2 runs (72 atoms): 107 to 313 s each on 16 vCPUs (Intel Xeon).", "a film's r²SCAN+rVV10 relaxation in VASP, with steps from PET-MAD, 18 runs (72 to 73 atoms): 724 to 2,569 s each on 16 vCPUs (AMD EPYC, Intel Xeon).", "a search of the dopants' sites with the learned potential PET-MAD, 12 runs (73 atoms): 191 to 1,866 s each on 32 vCPUs (AMD EPYC, Intel Xeon).", "a search of the dopants' sites with the learned potential PET-MAD, 4 runs (73 atoms): 33 to 90 s each on 8 vCPUs (AMD EPYC, Intel Xeon).", "a film's single points in VASP, in r²SCAN+rVV10, r²SCAN, PBEsol and the LDA, with Bader's charges by critic2, 4 runs (72 to 73 atoms): 1,437 to 2,429 s each on 16 vCPUs (AMD EPYC, Intel Xeon).", "a film's one-shot HSE06 single point in VASP, after one in r²SCAN+rVV10, 4 runs (72 to 73 atoms): 1,086 to 1,784 s each on 32 vCPUs (AMD EPYC, Intel Xeon).", "a crystal's single points in VASP, in r²SCAN+rVV10, r²SCAN, PBEsol and the LDA, with Bader's charges by critic2, 2 runs (5 to 12 atoms): 186 to 253 s each on 8 vCPUs (AMD EPYC).", "a crystal's one-shot HSE06 single point in VASP, after one in r²SCAN+rVV10, 3 runs (5 to 12 atoms): 155 to 276 s each on 8 vCPUs (AMD EPYC).", "a crystal's r²SCAN+rVV10 relaxation in VASP, with steps from PET-MAD (5 atoms): 461 s on 8 vCPUs (AMD EPYC).", "a crystal's single points in VASP, in r²SCAN+rVV10, r²SCAN, PBEsol and the LDA, with Bader's charges by critic2 (12 atoms): 179 s on 16 vCPUs (AMD EPYC).", "a molecule's r²SCAN+rVV10 relaxation in VASP, and its single points in the other functionals (3 atoms): 457 s on 16 vCPUs (AMD EPYC)."]}